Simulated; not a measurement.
{"film": "amorphous In–Ga oxide (In:Ga = 2:1)", "defect": "one H in an oxygen vacancy", "method": "Plane-wave PAW DFT in VASP 6.6.1, with the potentials In_d, Ga_d_GW, Zn, O and H, at 450 eV, in a periodic amorphous cell of about 72 metal atoms, made self-consistent at the one k-point (¼, ¼, ¼). Each run begins with a rough one in PBEsol, which in a charged cell gives a BRMIX warning, as it starts from neutral atoms. Every run is a single point at a structure that r²SCAN relaxed in our DFT code, in a cell that a learned potential had quenched. A defect's structure is a minimum from a search about one site. It needn't be the lowest there, nor its charge the stable one. The cell has one defect for about 100 O, and a uniform background cancels any charge. Its O are matched to the perfect film's by the least movement, which also names any vacant site, and a distance from the defect is from the nearest of that site and its H. r²SCAN and LAK are meta-GGAs, and HSE06 is a screened hybrid. A hyperfine coupling, as ESR or ENDOR sees it, is between the cell's one unpaired electron and a nucleus, with the atoms at rest, scalar relativity and no spin–orbit coupling. It has an isotropic (Fermi contact) part and a dipolar one, and its principal values include both. The core's polarisation is included for O, and left out for the metals. The nuclear g-factors are 5.586 for ¹H, −0.758 for ¹⁷O, 1.231 for ¹¹⁵In, 1.344 for ⁶⁹Ga and 0.350 for ⁶⁷Zn, from PySCF's table. An atom's spin is that within its own sphere, so the atoms' spins add up to less than one, and H's small sphere holds only about 37% of a neutral H atom's. The spread is the share of the atoms over which the spin lies, by the participation ratio of their spins' sizes. The pattern's standard deviation is that in field of all the ESR lines together, resolved splittings included, from the couplings of all the cell's In, Ga and H, taken as those isotopes, over all directions, at a g of 2 and in a much greater field. It isn't one line's width, and where one nucleus gives most of it, ESR may see separate lines. In, Ga and Zn count as bonded to O within 2.65, 2.35 and 2.5 Å, and to H within 2.45, 2.2 and 2.25, and H to O within 1.3.", "film's_making": "The film is modelled by 8 cubic, periodic and stoichiometric cells of 180 atoms, with no surface and no hydrogen of their own. A learned potential cooled each from a melt, at 10 K/ps from 1,900 to 700 K, at no pressure. r²SCAN relaxed the cells to zero pressure, though a cube keeps a shear stress of about 1 GPa, and aged them: it put a vacancy (neutral, and +2) or a proton at each O, or a hydride beside each metal atom, relaxed, undid that and relaxed again, and kept any form that was over 0.04 eV lower with no O–O or metal–metal bond. A wider search can still find lower ones. A sputtered or ALD film isn't made so, and its structure may differ.", "known_errors": "Such a form is almost never the stable one, and many sites have none. Of about 2,100, 99% lay over the mean of the two neighbouring charges in HSE06, and a neutral H atom by 1.7 to 3.2 eV. In eight small radicals in r²SCAN, each element's largest principal values were on average within 3% of those of PySCF with all electrons. In another, whose spin lies in a p orbital of O, r²SCAN's isotropic part there was 50% too large, and HSE06's 4%. At a Zn with spin in its d shell, the core's term that is left out can exceed the isotropic coupling. In six defects' cells in r²SCAN, four k-points moved the largest isotropic coupling by at most 3%, though in three the gap closed, so a larger cell, which wasn't tried, might not hold the electron so. LAK's and HSE06's values are at r²SCAN's structure, and would differ at their own. No second code has repeated a film.", "lab_check": "Against the largest principal values at ten nuclei, of interstitial Zn in ZnSe, H in CaF₂, muonium in MgO and the radicals ZnH, GaO and InO, HSE06's median miss was 5%, with eight within 30%, which passes our bars of 15% and three quarters. r²SCAN's was 5%, and LAK's 6%. But the only Ga and In among them, in GaO and InO, were 46 and 68% too small in HSE06, 30 and 44% in r²SCAN, and 10 and 12% in LAK. We found no measured coupling of a vacancy, or in a film.", "series": "Hyperfine couplings: single H atoms in oxygen vacancies in amorphous In–Ga oxide (In:Ga = 2:1)", "cell": {"name": "cell 6, site 120", "atoms_with_no_defect": "In48 Ga24 O108", "side_Å": 13.28, "film's_density_g/cm³": 6.44}, "charge": "0", "hydrogen_is": "H on metal", "metals_about_the_vacant_site_in_the_perfect_film": "In2Ga", "atoms_within_4_Å_of_the_defect_or_described_below,_by_their_numbers_in_this_cell,_xyz_in_Å": "the vacant site: 0.16 -0.14 -0.02; H 179: 0.00 0.00 0.00; Ga 71: -1.65 -0.76 -0.20; In 27: -0.09 2.03 -0.01; In 26: 0.88 -1.12 1.97; O 164: -2.08 1.15 -0.69; O 165: -0.92 -2.03 1.26; O 118: 0.09 0.61 2.82; O 119: 2.80 -0.45 1.37; O 97: -1.62 -1.90 -1.69; O 114: 1.70 2.36 1.05; In 39: 1.99 -2.72 -1.19; O 117: -3.17 -0.80 0.85; O 88: 0.50 2.96 -1.68; O 140: -0.76 0.54 -3.31; In 23: 3.35 1.35 0.36; O 80: -1.11 3.09 1.45; In 42: -0.37 -1.45 -3.42; O 176: 3.13 1.24 -1.74; In 4: -1.69 1.67 2.89; In 18: 0.17 -4.77 -2.94; In 12: 1.31 -6.60 -0.09; In 37: 1.92 -3.36 4.57; O 84: 1.09 -2.88 -3.04; O 123: 3.84 -3.36 -0.36", "electrons": "one more than O²⁻, OH⁻, H⁻ and H₂ need", "spin's_spread": {"r²SCAN": 0.026, "LAK": 0.026, "HSE06": 0.022}, "atom_with_the_most_spin_in_its_sphere": {"r²SCAN": "In 39", "LAK": "In 39", "HSE06": "In 39"}, "nuclei,_which_are_any_H_and_the_atoms_with_the_most_spin_or_contact_density": [{"nucleus": "¹H of atom 179", "neighbours_(and_how_many_O_each_metal_has)": "Ga at 1.83 Å (4 O), In at 2.03 Å (4 O), In at 2.43 Å (5 O); nearest O at 2.47 and 2.56 Å", "spin_in_s,_p_and_d": {"r²SCAN": "0.006 0.000 0.000", "LAK": "0.006 0.000 0.000", "HSE06": "0.005 0.000 0.000"}, "isotropic_coupling_MHz": {"r²SCAN": 25.4, "LAK": 25.9, "HSE06": 19.3}, "principal_values_MHz": {"r²SCAN": [22.8, 23.5, 30.0], "LAK": [23.2, 24.0, 30.4], "HSE06": [16.5, 17.1, 24.4]}}, {"nucleus": "¹¹⁵In of atom 39", "neighbours": "O at 2.06, 2.12 and 2.12 Å; nearest metal In at 3.26 Å", "from_the_defect_Å": 3.37, "in_the_perfect_film": "O at 2.07, 2.15, 2.16, 2.16 and 2.20 Å; nearest metal In at 3.24 Å", "moved_from_there_Å": 1.27, "spin_in_s,_p_and_d": {"r²SCAN": "0.168 0.095 0.004", "LAK": "0.178 0.098 -0.001", "HSE06": "0.194 0.090 0.007"}, "isotropic_coupling_MHz": {"r²SCAN": 5378, "LAK": 5660, "HSE06": 5544}, "principal_values_MHz": {"r²SCAN": [5280, 5282, 5572], "LAK": [5553, 5558, 5868], "HSE06": [5441, 5447, 5745]}}, {"nucleus": "¹⁷O of atom 84", "neighbours_(and_how_many_O_each_metal_has)": "In at 2.06 Å (3 O), In at 2.08 Å (5 O), In at 2.11 Å (5 O)", "from_the_defect_Å": 4.18, "in_the_perfect_film": "In at 2.07 Å (4 O), In at 2.07 Å (5 O), In at 2.07 Å (5 O)", "moved_from_there_Å": 0.27, "spin_in_s,_p_and_d": {"r²SCAN": "0.007 0.082 0.000", "LAK": "0.007 0.088 0.000", "HSE06": "0.007 0.081 0.000"}, "isotropic_coupling_MHz": {"r²SCAN": -58.4, "LAK": -61.1, "HSE06": -59.0}, "principal_values_MHz": {"r²SCAN": [-42.0, -42.4, -90.8], "LAK": [-45.3, -45.7, -92.4], "HSE06": [-42.5, -43.0, -91.7]}}, {"nucleus": "¹⁷O of atom 123", "neighbours_(and_how_many_O_each_metal_has)": "In at 2.10 Å (5 O), In at 2.12 Å (3 O), In at 2.21 Å (5 O), In at 2.37 Å (5 O)", "from_the_defect_Å": 4.89, "in_the_perfect_film": "In at 2.08 Å (6 O), In at 2.09 Å (6 O), In at 2.16 Å (5 O), In at 2.22 Å (5 O)", "moved_from_there_Å": 0.4, "spin_in_s,_p_and_d": {"r²SCAN": "0.008 0.073 0.000", "LAK": "0.007 0.076 0.000", "HSE06": "0.008 0.073 0.000"}, "isotropic_coupling_MHz": {"r²SCAN": -68, "LAK": -69, "HSE06": -72}, "principal_values_MHz": {"r²SCAN": [-54, -54, -97], "LAK": [-56, -56, -96], "HSE06": [-57, -57, -101]}}, {"nucleus": "¹¹⁵In of atom 12", "neighbours": "O at 2.12, 2.12, 2.16, 2.24, 2.27 and 2.38 Å; nearest metal In at 3.18 Å", "from_the_defect_Å": 6.56, "in_the_perfect_film": "O at 2.14, 2.14, 2.16, 2.18, 2.28 and 2.46 Å; nearest metal In at 3.18 Å", "moved_from_there_Å": 0.07, "spin_in_s,_p_and_d": {"r²SCAN": "0.002 0.001 0.001", "LAK": "0.002 0.001 0.001", "HSE06": "0.002 0.001 0.001"}, "isotropic_coupling_MHz": {"r²SCAN": 69.6, "LAK": 56.4, "HSE06": 64.4}, "principal_values_MHz": {"r²SCAN": [67.7, 67.9, 73.1], "LAK": [54.5, 54.6, 60.1], "HSE06": [62.5, 62.6, 68.1]}}, {"nucleus": "¹¹⁵In of atom 37", "neighbours": "O at 2.12, 2.18, 2.26, 2.27, 2.31 and 2.37 Å; nearest metal In at 3.26 Å", "from_the_defect_Å": 5.87, "in_the_perfect_film": "O at 2.13, 2.24, 2.25, 2.25, 2.32 and 2.32 Å; nearest metal Ga at 3.24 Å", "moved_from_there_Å": 0.1, "spin_in_s,_p_and_d": {"r²SCAN": "0.002 0.001 0.000", "LAK": "0.001 0.001 0.000", "HSE06": "0.002 0.001 0.000"}, "isotropic_coupling_MHz": {"r²SCAN": 50.7, "LAK": 38.8, "HSE06": 42.3}, "principal_values_MHz": {"r²SCAN": [49.9, 50.0, 52.1], "LAK": [38.0, 38.0, 40.3], "HSE06": [41.6, 41.7, 43.8]}}, {"nucleus": "¹¹⁵In of atom 18", "neighbours": "O at 2.06, 2.08, 2.11, 2.15 and 2.44 Å; nearest metal In at 3.26 Å", "from_the_defect_Å": 5.48, "in_the_perfect_film": "O at 2.05, 2.07, 2.07 and 2.08 Å; nearest metal In at 3.33 Å", "moved_from_there_Å": 0.39, "spin_in_s,_p_and_d": {"r²SCAN": "0.002 0.000 0.000", "LAK": "0.002 0.000 0.000", "HSE06": "0.002 0.000 0.000"}, "isotropic_coupling_MHz": {"r²SCAN": 74.9, "LAK": 55.1, "HSE06": 69.1}, "principal_values_MHz": {"r²SCAN": [73.4, 74.0, 77.4], "LAK": [53.5, 54.1, 57.8], "HSE06": [67.5, 68.0, 71.8]}}], "ESR_pattern's_standard_deviation_mT": {"whole": {"r²SCAN": 552.2, "LAK": 581.0, "HSE06": 569.2}, "without_the_nucleus_that_adds_most": {"r²SCAN": 14.5, "LAK": 11.1, "HSE06": 13.0}}, "run_times": ["r²SCAN single point with spin, and hyperfine couplings, in VASP (180 atoms): 1,624 s on 16 vCPUs (Intel Xeon).", "LAK single point with spin, and hyperfine couplings, in VASP (180 atoms): 3,156 s on 16 vCPUs (AMD EPYC).", "HSE06 single point with spin, and hyperfine couplings, in VASP (180 atoms): 3,652 s on 32 vCPUs (Intel Xeon)."]}